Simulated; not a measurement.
{"formula": "TaRhPt2", "space_group": "P4/mmm", "property": "optical response and colour of a metal", "method": {"name": "r²SCAN", "program": "dft", "known_error": "In our tests on 21 metals, its reflectance near 633 nm missed the measured one by 4 percentage points in the median, but by 19 to 28 in copper, TiN and AuAl₂, and in an earlier test by 38 in VN."}, "notes": ["The spectrum is that of independent particles, without local fields or spin–orbit coupling. The free electrons' damping isn't calculated, but taken as 0.1 eV. The transitions between bands are smeared by 0.1 eV, and their lifetimes, which would smooth peaks and dips, are left out.", "A reflectance is a flat surface's at normal incidence, and the colour is that of its mirror reflection in daylight. They and ε are means over polarisations. The film is free-standing and has that mean ε, and the sunlight is AM1.5G. The sphere is far smaller than the wavelength, and a value for a range is a mean over photon energy.", "The lowest plasmon is taken as the first energy at which ε₁ rises through zero with an ε₂ under 2, or under 5 if that zero is sharp. The strongest peak of energy loss can lie far higher. Over 8 eV ε₁ often grazes zero, so the plasmon can be many eV wide, and another zero could have counted. Its energy hasn't been tested against measurement."], "values": {"unscreened_plasma_energy_of_free_electrons_eV": 2.82, "least_unscreened_plasma_energy_over_polarisations_eV": 2.65, "polarisation_of_plasmon_and_onset": "along c", "lowest_plasmon_eV": 13.9, "interband_onset_eV": null, "reflectance_percent": {"450 nm": 58, "550 nm": 61, "633 nm": 58, "650 nm": 57}, "permittivity_at_633_nm": {"ε1": 27, "ε2": 34}, "interband_ε2": {"0.5 eV": 20, "0.75 eV": 29, "1 eV": 44, "1.25 eV": 34, "1.5 eV": 23, "2 eV": 35, "3 eV": 34, "5 eV": 9.9}, "colour_CIELAB": {"L*": 82, "a*": -1, "b*": 2, "C*": 2}, "sunlight_absorbed_by_an_opaque_piece_percent": 43, "daylight_through_a_10_nm_film_percent": 10, "width_of_hyperbolic_range_eV": 0.0, "absorption_of_a_small_sphere_in_water_um2_per_um3": {"400 to 700 nm": 6.2, "700 to 1350 nm": 3.0}, "mean_interband_ε2_from_800_to_2500_nm": 32}, "structure": {"cell": {"a": 3.894, "c": 4.008}, "sites": [["Ta", "1a", 0, 0, 0], ["Rh", "1c", 0.5, 0.5, 0], ["Pt", "2e", 0, 0.5, 0.5]], "relaxed_in": "r²SCAN", "starting_structure": "a calculated one from the Alexandria database"}, "ground_state": {"method": "r²SCAN", "program": "dft", "energy_above_hull_meV_per_atom": 28, "magnetic_order": "none"}, "notes_on_the_results": {"notes": ["The free electrons' plasma energy is 2.82 eV (2.6 across c and 3.1 along c). The plasmon is given for light polarised along c, where the crystal conducts best. That polarisation's ε₁ first rises through zero at 0.45 eV, but with an ε₂ of 31 that is too damped to count as a plasmon. The lowest zero that is sharp, or has little loss, is the plasmon at 13.90 eV.", "Up to 8 eV, the mean ε₂ of the transitions between bands has local peaks of 44 at 1.0 eV, 40 at 2.2 eV and 37 at 3.2 eV. For light polarised along c, the ε₂ of the transitions between bands is already over 1 at 0.3 eV, the lowest energy that is looked at, so no onset is given. A clear window, in which it stays under 1 just above the plasmon, is looked for only where the plasmon lies under 5 eV.", "At 633 nm, depending on the polarisation, it reflects 57% across c and 61% along c, a contrast of 4 points.", "Between 0.5 and 5 eV, a small sphere of it in water absorbs with its most prominent peak at 1.44 eV, where its cross-section for each volume is 3.9 μm² per μm³ and ε is 14 + 29i for the polarisation that absorbs most. By 5 eV that cross-section has risen further, to 47. The sphere's plasmon needs ε₁ near −3.5 and a small ε₂.", "From 3.17 eV to 3.33 eV, ε₁ is negative for one polarisation and positive for another, and that is the widest of several such stretches. But to count as hyperbolic it has to be larger in size than ε₂ in both, and no such range is 0.05 eV wide. Within that stretch it comes nearest at 3.29 eV, where ε is −4.0 + 38i across c and 3.7 + 38i along c.", "The remaining notes are on the crystal's structure and ground state.", "The crystal lies 28 meV per atom above another structure of this formula, one from our own calculations in space group Cmcm."]}, "run_times": {"this_property": ["r²SCAN single point with independent-particle optics (4 atoms, 972 k-points, 486-point k-mesh for the optics, 75 bands, k·p interpolation between the k-points): 58 s on 4 vCPUs (Intel Xeon)."]}}